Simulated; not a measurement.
{"formula": "ErPt4In", "space_group": "F-43m", "property": "relaxed structure and formation energy", "method": {"name": "r²SCAN", "program": "our DFT code", "known_error": "On compounds of trivalent lanthanides with 4f in the core in our tests, it missed measured volumes by 1.5% and five formation enthalpies by 0.1 eV per atom on average. Its competing phases and elements may have used one too. Put on one zero, their energies agreed within 0.13 meV per atom in nine of ten, but about one magnetic run in fifty ended in another state."}, "notes": ["A learned potential took the relaxation's first steps, and DFT finished it. No distortion of lower symmetry was looked for, except any that an order of spins or orbitals brings, so the crystal may be unstable against one.", "The values with spin–orbit coupling rest on a further run, with no atom moved. All the others leave it out. In our tests on six compounds, our DFT code and VASP differed by 0.01 eV per atom on average in the coupling's effect on the formation energy. The coupling's change in the states at the Fermi level is from a coarse mesh of k-points, which in our tests left it up to 0.06 per eV per atom off.", "The hull is built from a list of measured and predicted phases of these elements, in the same method. Most of those were relaxed by a learned potential and then loosely by DFT, which in a few left the potential's cell as it was.", "The states at the Fermi level are averaged over about 0.1 eV.", "The formation energy is relative to hcp Er (taken without spin, though weak 5d moments would lower it by about 20 meV per atom), fcc Pt and tetragonal In.", "Our list of phases has no other structure of this formula, so none was compared.", "Er is calculated as trivalent, with its 4f electrons held in the core, so their moment and levels are left out. Its PAW file is pslibrary's, regenerated with an added f projector that was set by agreement with VASP.", "Holding 4f in the core leaves false steps in formation energy from one lanthanide to the next. The energy above the hull mostly cancels these steps. A frozen 4f shell overstates the lanthanides' contraction. In our r²SCAN tests against measured cells, insulators' volumes were typically 2% too large with Pr or Nd and 1 to 2% too small with Dy to Tm, against 0.5% too large with Y, La or Lu.", "Its values with spin–orbit coupling are our DFT code's without it, plus the changes that VASP finds in r²SCAN, since our DFT code can't add it with our PAW files that hold 4f electrons in the core."], "values": {"formation_energy_eV_per_atom": -0.876, "energy_above_hull_meV_per_atom": 102, "band_gap_eV": 0.0, "states_at_fermi_level_per_eV_per_atom": 0.59, "unenhanced_sommerfeld_coefficient_mJ_per_K2_per_mol_of_atoms": 1.38, "density_g_per_cm3": 16.32, "volume_Å3_per_atom": 18.02, "magnetic_order_without_4f_moments": "none", "formation_energy_with_spin_orbit_eV_per_atom": -0.846, "band_gap_with_spin_orbit_eV": 0.0, "states_at_fermi_level_with_spin_orbit_per_eV_per_atom": 0.55, "dimensions_of_bonding": 3, "is_polar": false, "nearest_neighbours_Å": {"Pt–Pt": 2.67, "Pt–In": 3.13, "Er–Pt": 3.14}, "neighbours": {"Er": "12 Pt at 3.14 Å and 4 In at 3.27 Å", "Pt": "6 Pt (3 at 2.67 and 3 at 2.68 Å), 3 In at 3.13 Å and 3 Er at 3.14 Å [icosahedron]", "In": "12 Pt at 3.13 Å and 4 Er at 3.27 Å"}, "lowest_mixture_of_other_formulas": [{"formula": "ErPt3", "space_group": "Pm-3m", "share_of_atoms": 0.667, "formation_energy_eV_per_atom": -1.155, "structure_is_from": "the Materials Project"}, {"formula": "PtIn", "space_group": "P6_3/mmc", "share_of_atoms": 0.333, "formation_energy_eV_per_atom": -0.626, "structure_is_from": "OQMD"}], "energy_above_that_mixture_meV_per_atom": 102}, "structure": {"cell": {"a": 7.562}, "sites": [["Er", "4a", 0, 0, 0], ["Pt", "16e", 0.6247, 0.6247, 0.6247], ["In", "4c", 0.25, 0.25, 0.25]], "relaxed_in": "r²SCAN", "before_relaxation": {"source": "a calculated one from the Materials Project", "space_group": "F-43m", "cell": {"a": 7.634}, "sites": [["Er", "4a", 0, 0, 0], ["Pt", "16e", 0.6246, 0.6246, 0.6246], ["In", "4c", 0.25, 0.25, 0.25]]}}, "notes_on_the_results": {"notes": ["The relaxed crystal is itself among the listed phases, one from the Materials Project, and the Materials Project or the COD lists a sample in its space group.", "No lower state came from starting with parallel spins."]}, "run_times": {"relaxation_and_ground_state": ["The learned potential PET-OMat, first guess at the structure, which DFT may not use (6 atoms): 9 s on 4 vCPUs (AMD EPYC).", "Our DFT code, r²SCAN single point, 5 runs (6 atoms): from 6 s (7×7×7 k-mesh, light settings) to 11 s (7×7×7 k-mesh, spin-polarised, light settings) on 4 vCPUs (AMD EPYC), summing to 43 s.", "Our DFT code, r²SCAN relaxation (6 atoms, 7×7×7 k-mesh, 5 steps): 11 s on 4 vCPUs (AMD EPYC).", "Our DFT code, r²SCAN single point with band energies (6 atoms, 432 k-points, bands at 72 k-points): 11 s on 4 vCPUs (AMD EPYC)."]}}